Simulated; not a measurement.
{"formula": "In3TaO7", "space_group": "P-1", "property": "elastic stiffness", "method": {"name": "r²SCAN, from the stresses under strains of about 1% with the atoms relaxed, at 0 K", "program": "dft", "known_error": "In our tests of r²SCAN on semiconductors and insulators without moments, the bulk modulus was typically 6% from the measured one (167 crystals), and the shear modulus 4%, mostly too high (57)."}, "notes": ["The constants are the independent ones, in Voigt's notation, with x along a and y in the plane of a and b.", "The first three moduli are a polycrystal's, as Hill's means of Reuss's and Voigt's bounds, and they give the sound speeds and the Debye temperature. The hydrostatic bulk modulus is a single crystal's, in the limit of zero pressure. The minimum conductivity is Cahill's estimate of what vibrations alone would carry in the same solid fully disordered, at high temperature, and isn't the crystal's.", "An elastically stable crystal can still have unstable vibrations.", "The values leave out spin–orbit coupling.", "The remaining notes are on the crystal's structure and ground state.", "The gap of an oxide of Zn, Cd, In or tetravalent Sn in r²SCAN is often half the real one."], "caution": "Some of these results are doubtful; see the notes after them.", "values": {"bulk_modulus_GPa": 168, "shear_modulus_GPa": 61.5, "young_modulus_GPa": 164, "poisson_ratio": 0.34, "elastically_stable": true, "elastic_constants_GPa": {"C11": 292, "C12": 135, "C13": 120, "C22": 280, "C23": 114, "C33": 264, "C44": 55.8, "C55": 77.4, "C66": 66.7, "C14": 6.5, "C15": 15.5, "C16": 20.2, "C24": -6.0, "C25": 6.7, "C26": -24.5, "C34": -31.0, "C35": 26.5, "C36": 9.9, "C45": 26.2, "C46": -8.9, "C56": 15.0}, "density_g_per_cm3": 7.8, "hydrostatic_bulk_modulus_GPa": 161, "bulk_modulus_bounds_GPa": [161, 175], "shear_modulus_bounds_GPa": [51.9, 71.1], "universal_anisotropy_index": 1.9, "bulk_over_shear_modulus": 2.73, "young_moduli_along_x_y_z_GPa": [185, 183, 162], "linear_compressibilities_along_x_y_z_per_TPa": [1.35, 1.93, 2.94], "longitudinal_sound_speed_km_per_s": 5.66, "transverse_sound_speed_km_per_s": 2.81, "mean_sound_speed_km_per_s": 3.15, "debye_temperature_K": 406, "minimum_lattice_thermal_conductivity_W_per_m_K": 1.2}, "structure": {"cell": {"a": 6.223, "b": 6.208, "c": 7.402, "alpha": 89.04, "beta": 73.77, "gamma": 81.52}, "sites": [["In", "2i", 0.0059, 0.536, 0.2541], ["In", "2i", 0.4524, 0.2628, 0.8995], ["In", "2i", 0.468, 0.2737, 0.3813], ["Ta", "1a", 0, 0, 0], ["Ta", "1b", 0, 0, 0.5], ["O", "2i", 0.0533, 0.9033, 0.2358], ["O", "2i", 0.0576, 0.2922, 0.0301], ["O", "2i", 0.0913, 0.2907, 0.4412], ["O", "2i", 0.3195, 0.901, 0.4732], ["O", "2i", 0.3409, 0.4368, 0.6693], ["O", "2i", 0.3558, 0.4787, 0.1609], ["O", "2i", 0.3571, 0.933, 0.8883]], "relaxed_in": "r²SCAN", "starting_structure": "a calculated one from the Alexandria database"}, "ground_state": {"method": "r²SCAN", "program": "dft", "energy_above_hull_meV_per_atom": 99, "magnetic_order": "none"}, "notes_on_the_results": {"notes": ["The crystal is so anisotropic that its polycrystal's shear modulus, and what follows from that, is only a rough guide.", "The remaining notes are on the crystal's structure and ground state.", "Learned potentials relaxed some other structures of this formula and put them higher, and DFT didn't calculate them, so one may still be lower."]}, "run_times": {"this_property": ["r²SCAN relaxation in a fixed cell for the elastic constants, 13 runs (22 atoms, 72 k-points): from 21 s (3 steps) to 32 s (5 steps) on 16 vCPUs (AMD EPYC), summing to 5.8 min."]}}